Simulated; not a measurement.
{"formula": "C14H11N2O11Tb", "space_group": "P-1", "property": "refractive index and optical absorption", "method": {"name": "r²SCAN+rVV10 by independent particles, moved to HSE06's gap, without excitons, local fields, phonons or spin–orbit coupling", "program": "our DFT code", "known_error": "We have no test with 4f electrons held in the core, and in our tests on 54 other crystals with direct gaps over 1.2 eV, it missed the refractive index measured below the gap by 3% on average."}, "notes": ["The onsets share the error of HSE06's gap. In our tests on six semiconductors with 4f electrons in the core, HSE06's gap was narrower than the measured one, mostly an edge of absorption, by 0.35 eV on average and by up to 0.6.", "Coordinates of k are in the reciprocal axes of the conventional cell.", "The remaining notes are on the crystal's structure and ground state.", "Tb is calculated as trivalent, with its 4f electrons held in the core, so their moment and levels are left out. Its PAW file is pslibrary's, regenerated with an added f projector that was set by agreement with VASP.", "Tb's filled 4f level can really lie above the anions' bands, and narrow the gap greatly.", "The gap in r²SCAN+rVV10 is usually too narrow, unless a real 4f level lies inside it."], "structure": {"cell": {"a": 9.142, "b": 9.069, "c": 9.148, "alpha": 88.06, "beta": 86.53, "gamma": 86.22}, "sites": [["N", "2i", 0.1234, 0.3664, 0.2717], ["N", "2i", 0.1681, 0.6239, 0.1499], ["H", "2i", 0.0231, 0.9398, 0.587], ["H", "2i", 0.1042, 0.0381, 0.8139], ["H", "2i", 0.1545, 0.9896, 0.0785], ["H", "2i", 0.2495, 0.8023, 0.6745], ["H", "2i", 0.3023, 0.1922, 0.9449], ["H", "2i", 0.3289, 0.4882, 0.4652], ["H", "2i", 0.395, 0.1205, 0.0624], ["H", "2i", 0.408, 0.1796, 0.6702], ["H", "2i", 0.3904, 0.8999, 0.4372], ["H", "2i", 0.3962, 0.6361, 0.4042], ["H", "2i", 0.5072, 0.8071, 0.5335], ["Tb", "2i", 0.369, 0.4167, 0.1494], ["C", "2i", 0.0015, 0.449, 0.2412], ["C", "2i", 0.0183, 0.8318, 0.6396], ["C", "2i", 0.026, 0.1325, 0.826], ["C", "2i", 0.0308, 0.6055, 0.2025], ["C", "2i", 0.0692, 0.271, 0.778], ["C", "2i", 0.115, 0.8836, 0.1146], ["C", "2i", 0.115, 0.2304, 0.3304], ["C", "2i", 0.1358, 0.6135, 0.7491], ["C", "2i", 0.1437, 0.7545, 0.6854], ["C", "2i", 0.2094, 0.7577, 0.1067], ["C", "2i", 0.2138, 0.2774, 0.6949], ["C", "2i", 0.259, 0.1504, 0.3658], ["C", "2i", 0.2717, 0.5462, 0.8163], ["C", "2i", 0.3637, 0.7646, 0.0403], ["O", "2i", 0.2325, 0.3627, 0.5905], ["O", "2i", 0.2544, 0.4535, 0.9204], ["O", "2i", 0.2541, 0.0296, 0.434], ["O", "2i", 0.3057, 0.1848, 0.0509], ["O", "2i", 0.3139, 0.1781, 0.7397], ["O", "2i", 0.3577, 0.5434, 0.3765], ["O", "2i", 0.3749, 0.2153, 0.3256], ["O", "2i", 0.3916, 0.5944, 0.7685], ["O", "2i", 0.3986, 0.8792, -0.0249], ["O", "2i", 0.4469, 0.6449, 0.0531], ["O", "2i", 0.4625, 0.8125, 0.4375]], "relaxed_in": "r²SCAN+rVV10", "starting_structure": "a measured one from the Crystallography Open Database"}, "values": {"refractive_index_at_long_wavelengths": 1.8, "electronic_permittivity": 3.23, "refractive_index_at_589_nm": 1.85, "refractive_index_at_589_nm_by_polarisation": {"at 23° from c": 1.56, "at 22° from a": 1.93, "at 30° from b": 2.03}, "birefringence_at_long_wavelengths": 0.409, "birefringence_at_589_nm": 0.468, "abbe_number": 18, "onset_of_direct_absorption_at_1_per_μm_eV": 3.93, "onset_above_band_gap_eV": 0.08, "onset_of_direct_absorption_at_10_per_μm_eV": 4.03, "direct_absorption_at_589_nm_per_μm": 0, "efficiency_of_an_ideal_solar_cell_0.5_μm_thick_by_direct_absorption_percent": 0.1}, "ground_state": {"method": "r²SCAN+rVV10", "program": "our DFT code", "energy_above_hull_meV_per_atom": 160, "magnetic_order_without_4f_moments": "none"}, "notes_on_the_results": {"notes": ["Every transition is moved up by 0.87 eV, which makes the least direct gap 3.90 eV, as in HSE06. The band gap in HSE06 is 3.85 eV, and without phonons nothing is absorbed between the two.", "The transition across r²SCAN+rVV10's least direct gap, at a point near k = (0.03, 0.16, −0.39), is weak: its Kane energy 2|p|²/m is 0.03 eV, as a mean over polarisations. The first transition at that point whose mean Kane energy is 1 eV or more lies 0.87 eV higher.", "Some polarisation reaches 1 per μm at 3.90 eV, and at 4.20 eV all of them do, a spread of 0.29 eV. The first polarisation lies at 33° from b and the last at 7° from c, 66° apart.", "Up to 11 eV, the mean ε₂, smoothed by 0.1 eV, has peaks of 4.3 at 4.8 eV, 2.1 at 5.9 eV and 1.5 at 8.2 eV.", "Local fields would lower the index and the absorption most for light polarised perpendicular to its chains. The 4f electrons of Tb are held in the core, so every transition from or to them is missing, and the real crystal can absorb light below these onsets.", "The remaining notes are on the crystal's structure and ground state.", "Its volume ends 6% smaller than in the measured structure from which it began. The calculation leaves out thermal and zero-point expansion."]}, "run_times": {"this_property": ["Our DFT code, HSE06 single point with band energies (78 atoms, 8 k-points, bands at 6 k-points): 5.7 min on 32 vCPUs (Intel Xeon).", "Our DFT code, r²SCAN+rVV10 single point with independent-particle optics (78 atoms, 3×3×3 k-mesh, 349 bands, k·p interpolation between the k-points): 61 s on 16 vCPUs (AMD EPYC).", "Our DFT code, r²SCAN+rVV10 single point with independent-particle optics (78 atoms, 3×3×3 k-mesh, 1 k-point for the optics, 118 empty bands): 68 s on 16 vCPUs (AMD EPYC).", "Together these used 3.6 vCPU-hours."]}}